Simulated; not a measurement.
{"formula": "Mn2FeSi", "space_group": "I4/mmm", "property": "magnetic ground state among collinear orders", "method": {"name": "r²SCAN", "program": "dft", "known_error": "On metals of V to Ni other than oxides and halides in our tests, it told rightly whether a magnet has a net moment or is an antiferromagnet in 82 of 96, made strong magnets' net moments 14% too large on average, and gave moments to 13 of 22 that have no magnetic order. Its competing phases and elements may have used any of our builds. Put on one zero, their energies agreed within 0.13 meV per atom in nine of ten, but about one magnetic run in fifty ended in another state."}, "notes": ["The moments are spins alone, and a site's is that within a sphere whose radius is about 0.4 of its atom's shortest bond.", "A label such as Mn1 counts that element's sites, in the structure's order.", "The polarisation is averaged over about 0.1 eV.", "Moments that are too large can reverse the polarisation's sign, as they do in iron.", "r²SCAN puts the magnetic metals Cr, Fe and Co too low in energy beside many of their compounds, so one that has been made can seem unstable, most of all where that element is among its competing phases.", "In our tests r²SCAN made most magnetic metals' net moments too large, a few by over half. A weak moment can be several times too large, and even a large one may not be real.", "r²SCAN's large moments on Mn made several metals' volumes over 5% too large in our tests."], "caution": "Some of these results are doubtful; see the notes after them.", "values": {"magnetic_order": "ferrimagnetic", "kind_of_order_is_decided_in_this_method": true, "net_moment_μB_per_formula_unit": 1.3, "magnetisation_T": 0.31, "site_moments_μB": {"Mn1": -3.34, "Mn2": 3.0, "Fe": 1.67}, "spin_polarisation_at_fermi_level_percent": 39, "list_of_orders": [{"order": "the ground state's order (spins opposed in none of the Fe–Mn2 pairs at 2.49 Å, all of the Mn1–Mn2 pairs at 2.53 Å and none of the Mn2–Mn2 pairs at 2.95 Å)", "energy_meV_per_magnetic_atom": 0}, {"order": "spins opposed in half of the Fe–Mn2 pairs at 2.49 Å, half of the Mn1–Mn2 pairs at 2.53 Å and all of the Mn2–Mn2 pairs at 2.95 Å", "energy_meV_per_magnetic_atom": 101}, {"order": "spins opposed in none of the Fe–Mn2 pairs at 2.49 Å, half of the Mn1–Mn2 pairs at 2.53 Å and all of the Mn2–Mn2 pairs at 2.95 Å", "energy_meV_per_magnetic_atom": 112}, {"order": "Fe opposed to Mn (spins opposed in all of the Fe–Mn2 pairs at 2.49 Å, none of the Mn1–Mn2 pairs at 2.53 Å and none of the Mn2–Mn2 pairs at 2.95 Å)", "energy_meV_per_magnetic_atom": 249}]}, "structure": {"cell": {"a": 4.1, "c": 11.547}, "sites": [["Mn", "4c", 0, 0.5, 0], ["Mn", "4e", 0, 0, 0.1279], ["Fe", "4d", 0, 0.5, 0.25], ["Si", "4e", 0, 0, 0.3523]], "relaxed_in": "r²SCAN", "starting_structure": "a calculated one from the Alexandria database"}, "ground_state": {"method": "r²SCAN", "program": "dft", "energy_above_hull_meV_per_atom": 47}, "notes_on_the_results": {"notes": ["By their coarse meshes of k-points, the list's energies can be several meV off.", "Spins are parallel out to 2.49 Å, and opposed in all of the Mn1–Mn2 pairs at 2.53 Å and in all of the Fe–Mn1 pairs at 2.89 Å.", "This is the lowest state found from 28 collinear starts. The list's distances and energies, per Mn or Fe atom, are from rougher runs with fewer k-points, on the structure relaxed from parallel spins. Some spins of a parallel start turned over by themselves, so there is no relaxed parallel state to compare with. The list leaves out further states, from +115 up."]}}